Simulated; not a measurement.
{"formula": "Y3Mg2Ir3Zn", "space_group": "Amm2", "property": "Bader charges", "method": {"name": "r²SCAN, with Bader's analysis of the density", "program": "our DFT code", "known_error": "In our tests on over 100 crystals, our DFT code's and VASP's mean charges of an element differed by 0.01 e in the median, and by about 0.3 e at most, in perchlorates, where our DFT code's match a calculation with all the electrons."}, "notes": ["Sites are numbered by element in the order of the structure's list, and are given only where an element's atoms differ by 0.05 e or more.", "A Bader charge is not an oxidation state: in a salt it's usually smaller, and in an alloy it also counts how the atoms share the space.", "Our own script averages the atoms' charges, and gives any maximum of the density on a bond between two like atoms of a non-metal or metalloid to those atoms.", "Electrons between the atoms, as in an electride, count as an atom's unless the density has a maximum there.", "The values leave out spin–orbit coupling."], "structure": {"cell": {"a": 4.028, "b": 12.443, "c": 7.146}, "sites": [["Y", "2a", 0, 0, 0], ["Y", "4d", 0, 0.2012, 0.372], ["Mg", "4e", 0.5, 0.1207, 0.7007], ["Ir", "2a", 0, 0, 0.5702], ["Ir", "4e", 0.5, 0.1662, 0.0796], ["Zn", "2b", 0.5, 0, 0.335]], "relaxed_in": "r²SCAN", "starting_structure": "a calculated one from the Open Quantum Materials Database"}, "values": {"mean_charges_e": {"Y": 1.66, "Mg": 1.48, "Ir": -2.64, "Zn": -0.02}, "charges_of_unlike_sites_e": {"Ir1": -2.83, "Ir2": -2.55}, "mean_basin_volumes_Å3": {"Y": 15.4, "Mg": 6.4, "Ir": 34.6, "Zn": 16.1}}, "ground_state": {"method": "r²SCAN", "program": "our DFT code", "energy_above_hull_meV_per_atom": 10, "magnetic_order": "none"}, "run_times": {"this_property": ["Our DFT code, r²SCAN single point with Bader charges (9 atoms, 480 k-points): 42 s on 4 vCPUs (AMD EPYC)."]}}